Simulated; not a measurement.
{"formula": "SrNi2Ga5", "space_group": "Immm", "property": "orbital make-up of the electronic states", "method": {"name": "r²SCAN, with Löwdin's projections of the states", "program": "our DFT code", "known_error": "In our tests on 61 crystals, our DFT code and VASP agreed within 0.05 eV on a centre and 1 point on a share nine times in ten, but another choice of orbitals often changes a share by 10 to 60% of itself, and typically moves a centre by 0.1 eV, or by 0.3 for an early metal's d and 0.7 for a metal's p."}, "notes": ["Our DFT code projects the states on free atoms' orbitals, made orthogonal by Löwdin's method, and our own script averages over energy, so counts and shares are approximate.", "A shell's centre is the mean energy of the middle 80% of its filled states, over all its element's atoms, and its marks are the means around their 10% and 90% points. Its count includes its share of the bonds, so a formally empty shell has one too.", "Energies are from the Fermi level, and states are counted down to −12 eV, or −17 for Ga 4s and Ga 4p. A shell may have gaps between its marks, so its centre is a mean and needn't be a level. Weight in a distant band can pull a mark far out, and the centre too.", "Densities of states are of both spins, and are converged to about 5%, except beside narrow peaks and in dips. Those at the Fermi level are averaged over about 0.1 eV, so beside a steep edge they take in its tail.", "The rest of the states lies in shells that aren't named, such as most elements' outer s, or in no orbital, as between the atoms. Most metals' empty p shells aren't projected on, so their neighbours' counts and shares take in part of that weight.", "The empty d shell of Sr is projected on for the shares, and not for the counts.", "The d shell of Sr is wide enough to take in part of the neighbours' states, so its weight at the Fermi level can be too high."], "values": {"filled_shells": {"Ni 3d": {"electrons_per_atom": 8.9, "centre_eV": -2.18, "lower_mark_eV": -3.4, "upper_mark_eV": -1.1}, "Ga 4s": {"electrons_per_atom": 1.2, "centre_eV": -6.45, "lower_mark_eV": -9.9, "upper_mark_eV": -2.4}, "Ga 4p": {"electrons_per_atom": 2.3, "centre_eV": -3.48, "lower_mark_eV": -8.3, "upper_mark_eV": -0.7}}, "states_at_the_fermi_level_per_eV_per_atom": 0.26, "mean_states_per_eV_per_atom_in_ranges_from_the_fermi_level": {"−1.5 to 0 eV": 0.58, "−0.3 to 0 eV": 0.33, "0 to 0.3 eV": 0.25, "0 to 1.5 eV": 0.28}, "shares_at_the_fermi_level_percent": {"Ga 4p": 48, "Ni 3d": 29, "Sr 4d": 10, "Ga 4s": 8, "the rest": 6}, "states_at_the_fermi_level_per_eV_per_atom_of_its_element": {"Sr 4d": 0.2, "Ni 3d": 0.3, "Ga 4s": 0.032, "Ga 4p": 0.2}}, "structure": {"cell": {"a": 4.004, "b": 6.945, "c": 9.871}, "sites": [["Sr", "2a", 0, 0, 0], ["Ni", "4j", 0.5, 0, 0.2699], ["Ga", "2d", 0.5, 0, 0.5], ["Ga", "8l", 0, 0.1918, 0.3387]], "relaxed_in": "r²SCAN", "starting_structure": "a calculated one, made by putting other elements into a structure from the Materials Project or the Crystallography Open Database and relaxing it with the learned potential PET-OMat"}, "ground_state": {"method": "r²SCAN", "program": "our DFT code", "energy_above_hull_meV_per_atom": 29, "magnetic_order": "none"}, "notes_on_the_results": {"notes": ["Within 1.5 eV of the Fermi level the density of states, per eV and atom and averaged over about 0.1 eV, is highest (0.82) at −1.25 eV. Within 1.5 eV of the Fermi level it is lowest (0.24) at the upper end of that range."]}, "run_times": {"this_property": ["Our DFT code, r²SCAN single point with density of states, 2 runs (8 atoms, 10×10×10 k-mesh, 19×19×19 k-mesh for the density of states): 48 to 50 s each on 16 vCPUs (AMD EPYC).", "Of these, the runs added for the analysis of the shells (methods run: r²SCAN) used 13 vCPU-minutes.", "Of these, the runs added for the analysis of the Fermi level (methods run: r²SCAN) used 13 vCPU-minutes.", "A calculation may also rest on runs that weren't added for it."]}}